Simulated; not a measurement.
{"formula": "Cs3PaF8", "space_group": "I4/mmm", "property": "relaxed structure and formation energy", "method": {"name": "r²SCAN", "program": "dft", "known_error": "On compounds of Pa to Cm in our tests, with or without rVV10, it missed over 50 measured formation enthalpies by 0.07 to 0.08 eV per atom and 147 volumes by 2.2% on average. Its competing phases and elements may have used any of our builds. Put on one zero, their energies agreed within 0.13 meV per atom in nine of ten, but about one magnetic run in fifty ended in another state."}, "notes": ["A learned potential took the relaxation's first steps, and DFT finished it. No distortion of lower symmetry was looked for, except any that an order of spins or orbitals brings, so the crystal may be unstable against one.", "The values with spin–orbit coupling rest on a further run, with no atom moved. All the others leave it out. With Pa to Cm we haven't tested the coupling's effect on the formation energy against measurement, and it can differ much between functionals and between programs.", "The hull is built from a list of measured and predicted phases of these elements, in the same method. Most of those were relaxed by a learned potential and then loosely by DFT, which in a few left the potential's cell as it was.", "In our tests the cohesive energies of Th to Cm missed by up to 1 eV per atom.", "A label such as Cs1 counts that element's sites, in the structure's order.", "The formation energy is relative to bcc Cs, tetragonal Pa and F₂ molecules.", "Few compounds of Pa have been made, so a missing competing phase is likelier than usual.", "Protactinium has no stable isotope, so this crystal is radioactive.", "Where empty 5f levels set the gap, that in r²SCAN can be far narrower than a hybrid functional's, and we haven't tested it against measurement.", "With spin–orbit coupling a gap in r²SCAN is usually too narrow, so it needn't be nearer the real one than the gap without."], "values": {"formation_energy_eV_per_atom": -3.638, "energy_above_hull_meV_per_atom": 0, "cohesive_energy_eV_per_atom": 4.93, "band_gap_eV": 5.09, "gap_is_direct": true, "least_direct_gap_eV": 5.09, "density_g_per_cm3": 4.86, "volume_Å3_per_atom": 22.27, "magnetic_order": "none", "formation_energy_with_spin_orbit_eV_per_atom": -3.647, "band_gap_with_spin_orbit_eV": 4.85, "least_direct_gap_with_spin_orbit_eV": 4.85, "dimensions_of_bonding": 3, "is_polar": false, "nearest_neighbours_Å": {"Pa–F": 2.22, "Cs–F": 3.01}, "neighbours": {"Cs1": "8 F at 3.05 Å", "Cs2": "8 F at 3.01 Å", "Pa": "8 F at 2.22 Å [PaF₈ cube]", "F": "1 Pa at 2.22 Å and 3 Cs (2 at 3.01 and 1 at 3.05 Å)"}, "lowest_mixture_of_other_formulas": [{"formula": "Cs2PaF7", "space_group": "C2/c", "share_of_atoms": 0.833, "formation_energy_eV_per_atom": -3.771, "structure_is_from": "the Materials Project"}, {"formula": "CsF", "space_group": "Fm-3m", "share_of_atoms": 0.167, "formation_energy_eV_per_atom": -2.856, "structure_is_from": "the Materials Project"}], "energy_above_that_mixture_meV_per_atom": -19}, "structure": {"cell": {"a": 6.481, "c": 12.723}, "sites": [["Cs", "2a", 0, 0, 0], ["Cs", "4d", 0, 0.5, 0.25], ["Pa", "2b", 0, 0, 0.5], ["F", "16m", 0.1975, 0.1975, 0.3993]], "relaxed_in": "r²SCAN", "before_relaxation": {"source": "a calculated one from the Alexandria database", "space_group": "I4/mmm", "cell": {"a": 6.552, "c": 12.842}, "sites": [["Cs", "2a", 0, 0, 0], ["Cs", "4d", 0, 0.5, 0.25], ["Pa", "2b", 0, 0, 0.5], ["F", "16m", 0.1969, 0.1969, 0.3994]]}}, "notes_on_the_results": {"notes": ["Another structure of this formula, one built by analogy with a form of Na₃TaF₈, in space group C2/c, lies 4 meV per atom below the crystal, which counts as a tie, and has nearly the same volume.", "The relaxed crystal is itself among the listed phases, one built by analogy with a form of Na₃PaF₈.", "No moments survive from a start with parallel spins.", "The band gap is direct, at a point near k = (0.5, 0, 0). The valence bands are as high at the zone-boundary point k = (0.5, 0.5, 0), to within 0.01 eV. The conduction bands are as low at Γ, to within 0.01 eV. Here k is in the reciprocal axes of the conventional cell."]}, "run_times": {"relaxation_and_ground_state": ["The learned potential PET-MAD, first guess at the structure, which DFT may not use (12 atoms): 12 s on 4 vCPUs (Intel Xeon).", "r²SCAN single point, 3 runs (12 atoms): from 8 s (3×3×3 k-mesh) to 14 s (147 k-points) on 4 vCPUs (Intel Xeon), summing to 36 s.", "r²SCAN relaxation (12 atoms, 32 k-points, 5 steps): 15 s on 4 vCPUs (Intel Xeon).", "r²SCAN single point with band energies, 3 runs (12 atoms, 32 k-points): from 11 s (bands at 10 k-points) to 18 s (bands at 40 k-points) on 4 vCPUs (Intel Xeon), summing to 45 s.", "r²SCAN+SOC single point with band energies, 2 runs (12 atoms, 3×3×3 k-mesh): 6 s (bands at 10 k-points) and 7 s (with a search for the band edges over many further k-points) on 16 vCPUs.", "Together these used 11 vCPU-minutes."]}}